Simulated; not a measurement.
{"title": "The residual resistivity of CuAl2 (θ phase) with Ag on sites of Al, 2.9 for each 100 of all its sites, which is 4% of its Al sites", "composition, at.%": {"Cu": 33.3, "Al": 63.8, "Ag": 2.9}, "the perfect crystal": "CuAl2 (θ phase), I4/mcm (140)", "series": ["The residual resistivity of CuAl2 (θ phase) with Ag on sites of Al", "The residual resistivity of CuAl2 (θ phase) with defects, about 3 for each 100 of all the crystal's sites", "The residual resistivity of aluminides with Ag on sites of Al, about 3 for each 100 of all the crystal's sites"], "method": "The Kubo–Greenwood formula, summed by our own script on the levels and velocities of plane-wave PAW DFT in VASP 6.6.1, in r²SCAN, PBEsol and LDA, all on structures that PBEsol relaxed at 400 eV on 2×2×2 k-points. Each method has one self-consistent run on each cell, on 8 other inequivalent k-points, at 400 eV, with a Gaussian smearing of 0.1 eV and the PBE PAW datasets Al, Cu and Ag. The runs have no spin, and no moments were tried. A periodic cell conducts perfectly by itself, so each one's conductivity, as a mean over directions, was summed with an added scattering rate η of 0.1 to 0.5 eV (a Lorentzian's half width), and fitted to 1/(ρ + aη) + cη. The result is the cells' mean ρ, and the extrapolation is our own. The atoms are at rest, so it leaves out phonons, as well as grain boundaries, surfaces, spin–orbit coupling and localisation beyond the cell.", "structures found by": "Three supercells of different shapes each had 70 Cu and 140 Al sites. In each, 6 random Al atoms were replaced by Ag. Each cell was shaken and relaxed on the learned potential PET-MAD, and PBEsol then relaxed its atoms and its cell. The disorder is frozen in, and wasn't annealed. We didn't calculate whether the crystal would hold so much, or would hold it in this form, so a real film may instead have other defects, clusters or a second phase.", "our tests": "We compared about 680 of our results with about 3 defects for each 100 sites, in PBEsol, with the dilute limit by another method and program, which they needn't match exactly. In hosts with ample carriers, about 530 defects with no spin gave a median of 0.99 times that limit, with four fifths between 0.78 and 1.22 times, and all between 0.3 and 2.5. Another 70 weak scatterers, whose limit is under 5 µΩ·cm, gave 0.8 to 2.3 times, and 34 that were run with spin 0.2 to 1.9. In semimetals and other hosts with few carriers, 46 gave 0.1 to 3.3 times. That leaves out the cases that we call unresolved and ten whose guests lay in another place, and no larger amount was compared. The functionals share these errors, so their spread is no bound on them.", "lab check": "This method narrowly passed its lab check on crystals. r²SCAN (or PBEsol, for three with moments) was off by a factor of 1.32 on average, where our limit for passing is 1.35, against the measured residual resistivities of 21 crystals with 2 to 26% of vacancies or solutes. It gave 0.6 to 1.3 times the measured value, but 3.5 times for one nitride whose perfect crystal is unstable. It put in the right order all ten pairs that differ only in amount, and whose measured values differ by over 20%. None had interstitials or exchanged atoms, and none was of NiAl, TiN, Ru, Mo, Rh or Ir.", "results": {"r²SCAN": {"the residual resistivity, in µΩ·cm": 9.5, "the same from each cell alone, µΩ·cm": [9.9, 10.9, 7.8], "the same from η of 0.2 to 0.6 eV, µΩ·cm": 10.4, "the same for the perfect crystal, which should give zero, µΩ·cm": 0.8, "states at the Fermi level, per eV and atom": 0.33, "the perfect crystal's states there": 0.29}, "PBEsol": {"the residual resistivity, in µΩ·cm": 8.5, "the same from each cell alone, µΩ·cm": [8.8, 9.6, 7.1], "the same from η of 0.2 to 0.6 eV, µΩ·cm": 9.4, "the same for the perfect crystal, which should give zero, µΩ·cm": 0.7, "states at the Fermi level, per eV and atom": 0.35, "the perfect crystal's states there": 0.31}, "LDA": {"the residual resistivity, in µΩ·cm": 8.2, "the same from each cell alone, µΩ·cm": [8.5, 9.3, 6.8], "the same from η of 0.2 to 0.6 eV, µΩ·cm": 9.1, "the same for the perfect crystal, which should give zero, µΩ·cm": 0.7, "states at the Fermi level, per eV and atom": 0.35, "the perfect crystal's states there": 0.31}}, "the methods' range, as % of their mean": 15, "the resistivity over the number of defects for each 100 of all the sites, µΩ·cm": {"r²SCAN": 3.3, "PBEsol": 3.0, "LDA": 2.9}, "each element's rough share of the states at the Fermi level within the atoms' spheres, in r²SCAN, %": {"Cu": 53, "Al": 43, "Ag": 5}, "the relaxed cells, in PBEsol": {"density, g/cm³": 4.75, "the perfect crystal's density, g/cm³": 4.49, "swelling over the perfect crystal with as many sites, % by volume (unsure by 0.5 points or more)": 0.1, "the largest principal strain of any cell against the perfect crystal, at equal volumes, % (unsure by up to 2 points)": 1.0, "rms move of the atoms from their sites, Å": 0.05, "shortest and typical distance from an atom of the first element to the nearest of the second, Å": {"Ag–Ag": [3.13, 4.91], "Ag–Cu": [2.65, 2.67], "Ag–Al": [2.65, 2.67], "Cu–Cu": [2.38, 2.39], "Cu–Al": [2.48, 2.54], "Al–Al": [2.68, 2.71]}}, "the first cell": {"vectors, Å": [[-12.037, -5.988, 4.732], [-6.064, 12.036, -4.772], [-3.039, -9.06, -12.002]], "atoms, Å": [["Al", -16.05, -6.98, -7.26], ["Al", -16.05, -5.07, -9.64], ["Al", -17.14, -3.94, -7.26], ["Al", -14.17, 0.88, -11.99], ["Al", -13.0, -3.96, -9.65], ["Al", -13.03, -2.08, -12.03], ["Al", -14.15, -0.98, -9.62], ["Al", -5.09, -8.11, -9.61], ["Al", -10.05, -0.99, -12.05], ["Al", -10.07, 0.92, -14.39], ["Al", -11.13, 2.02, -11.99], ["Al", -14.15, -5.06, -7.22], ["Al", -13.03, -9.93, -4.87], ["Al", -13.02, -8.05, -7.24], ["Al", -14.13, -6.95, -4.86], ["Al", -11.1, -2.05, -9.62], ["Al", -10.04, -5.08, -9.61], ["Al", -11.12, -3.96, -7.22], ["Al", -8.14, 0.93, -11.98], ["Al", -6.99, -3.99, -9.6], ["Al", -6.98, -2.08, -11.97], ["Al", -8.13, -0.95, -9.61], ["Al", -8.04, -5.02, -7.21], ["Al", -13.04, 2.04, -9.62], ["Al", -7.01, -8.14, -7.22], ["Al", -8.11, -7.0, -4.84], ["Al", -5.08, -2.06, -9.58], ["Al", -4.0, -6.96, -7.21], ["Al", -4.02, -5.06, -9.55], ["Al", -11.08, -8.04, -4.88], ["Al", -16.07, -0.97, -7.29], ["Al", -16.09, 0.93, -9.62], ["Al", -17.16, 2.06, -7.21], ["Al", -14.15, 0.94, -7.22], ["Al", -13.03, -3.93, -4.84], ["Al", -13.03, -2.05, -7.23], ["Al", -14.13, -0.94, -4.83], ["Al", -11.13, 3.96, -9.59], ["Al", -10.03, -0.95, -7.21], ["Al", -10.03, 0.95, -9.61], ["Al", -11.13, 2.06, -7.22], ["Al", -2.08, -5.02, -7.14], ["Al", -7.02, 2.06, -9.61], ["Al", -19.07, -2.03, -7.27], ["Al", -8.12, 5.09, -9.59], ["Al", -11.11, -2.04, -4.83], ["Al", -10.0, -6.97, -2.47], ["Al", -10.02, -5.07, -4.84], ["Al", -11.1, -3.95, -2.43], ["Al", -8.12, 0.96, -7.2], ["Al", -6.99, -3.98, -4.82], ["Al", -7.06, -1.99, -7.2], ["Al", -8.11, -0.94, -4.8], ["Al", -17.12, -2.05, -4.85], ["Al", -4.0, -0.93, -7.2], ["Al", -16.05, -5.04, -4.85], ["Al", -5.1, 2.06, -7.18], ["Al", -5.1, -2.04, -4.81], ["Al", -10.01, 5.09, -7.21], ["Al", -4.0, -5.01, -4.87], ["Al", -5.08, -3.96, -2.42], ["Al", -14.11, -5.04, -2.44], ["Al", -13.0, -8.04, -2.44], ["Al", -2.07, -0.94, -4.79], ["Al", -17.09, 4.04, -4.82], ["Al", -16.03, -0.94, -2.45], ["Al", -16.05, 0.96, -4.84], ["Al", -17.15, 2.06, -2.45], ["Al", -8.09, -5.07, -2.43], ["Al", -13.04, 2.06, -4.83], ["Al", -13.04, 3.96, -7.21], ["Al", -14.14, 5.07, -4.82], ["Al", -14.12, 0.97, -2.43], ["Al", -13.01, -3.94, -0.04], ["Al", -13.02, -2.05, -2.44], ["Al", -14.11, -0.94, -0.04], ["Al", -11.14, 3.96, -4.84], ["Al", -10.02, -0.96, -2.43], ["Al", -10.03, 0.94, -4.83], ["Al", -11.16, 2.04, -2.42], ["Al", -8.09, 7.01, -7.22], ["Al", -7.03, 2.07, -4.8], ["Al", -7.02, 3.96, -7.19], ["Al", -8.08, 5.05, -4.75], ["Al", -11.1, -2.05, -0.03], ["Al", -16.03, 5.1, -2.42], ["Al", -9.98, -5.06, -0.04], ["Al", -11.09, -3.94, 2.35], ["Al", -8.11, 0.95, -2.42], ["Al", -6.98, -3.96, -0.04], ["Al", -7.0, -2.05, -2.43], ["Al", -8.09, -0.95, -0.03], ["Al", -5.09, 3.96, -4.78], ["Al", -3.98, -0.94, -2.4], ["Al", -3.99, 0.96, -4.8], ["Al", -5.06, 2.03, -2.4], ["Al", -2.06, 0.95, -2.39], ["Al", -7.05, 8.04, -4.75], ["Al", -0.97, -2.07, -2.41], ["Al", -2.06, -0.96, 0.01], ["Al", -14.12, 7.0, -2.4], ["Al", -13.03, 2.06, -0.04], ["Al", -13.04, 3.98, -2.43], ["Al", -17.16, -3.96, -12.02], ["Al", -5.08, -2.06, -0.02], ["Al", -10.1, 4.97, -2.42], ["Al", -10.01, 6.97, -4.8], ["Al", -11.12, 8.07, -2.4], ["Al", -14.16, -5.11, -12.01], ["Al", -13.02, -9.99, -9.64], ["Al", -10.01, 0.94, -0.03], ["Al", -14.14, -6.99, -9.65], ["Al", -7.02, 2.05, -0.02], ["Al", -11.09, -4.01, -12.06], ["Al", -17.16, 3.97, -0.04], ["Al", -3.94, 5.05, -2.4], ["Al", -16.0, 0.98, -0.06], ["Al", -8.12, -0.97, -14.39], ["Al", -11.1, -8.07, -9.57], ["Al", -16.11, -1.01, -11.97], ["Al", -10.02, -11.12, -9.64], ["Al", -11.11, -9.98, -7.24], ["Al", -8.12, -5.1, -12.0], ["Al", -7.0, -10.0, -9.63], ["Al", -3.98, 0.94, -0.01], ["Al", -8.14, -7.01, -9.62], ["Al", -17.13, -8.07, -9.65], ["Al", -4.0, -7.01, -12.0], ["Al", -13.0, -2.03, 2.35], ["Al", -5.09, -4.01, -11.98], ["Al", -14.14, -11.08, -7.25], ["Al", -19.13, -4.02, -9.65], ["Al", -19.08, -2.05, -12.01], ["Al", -14.14, -12.96, -4.86], ["Cu", -18.1, -6.01, -8.45], ["Cu", -6.06, -0.01, -10.79], ["Cu", -15.04, -3.06, -10.84], ["Cu", -15.03, -3.05, -8.43], ["Cu", -12.13, 0.01, -13.2], ["Cu", -12.09, -0.03, -10.81], ["Cu", -15.09, -9.02, -6.06], ["Cu", -15.02, -8.96, -3.67], ["Cu", -12.14, -5.99, -8.44], ["Cu", -12.12, -5.98, -6.03], ["Cu", -9.06, -3.03, -10.8], ["Cu", -9.06, -3.02, -8.41], ["Cu", -9.03, -9.11, -6.03], ["Cu", -15.11, 2.99, -8.42], ["Cu", -6.09, -6.11, -8.42], ["Cu", -6.07, -6.09, -6.01], ["Cu", -18.18, 0.08, -8.43], ["Cu", -18.07, -0.04, -6.05], ["Cu", -15.09, -2.99, -6.04], ["Cu", -15.08, -2.99, -3.64], ["Cu", -12.09, -0.01, -8.42], ["Cu", -12.09, 0.01, -6.03], ["Cu", -9.08, 3.01, -10.79], ["Cu", -9.07, 3.02, -8.41], ["Cu", -12.06, -6.0, -3.64], ["Cu", -12.05, -5.99, -1.25], ["Cu", -9.07, -3.01, -6.01], ["Cu", -9.05, -3.02, -3.63], ["Cu", -6.07, 0.01, -8.4], ["Cu", -6.06, 0.02, -6.0], ["Cu", -6.03, -6.02, -3.63], ["Cu", -12.08, 6.02, -6.01], ["Cu", -3.05, -2.92, -6.0], ["Cu", -3.08, -2.97, -3.6], ["Cu", -6.03, 5.95, -8.38], ["Cu", -6.05, 6.01, -5.99], ["Cu", -15.09, 3.01, -6.03], ["Cu", -15.09, 3.02, -3.63], ["Cu", -15.07, -2.98, -1.25], ["Cu", -3.02, 2.99, -3.58], ["Cu", -12.08, 0.0, -3.63], ["Cu", -12.06, -0.01, -1.23], ["Cu", -9.07, 3.03, -6.01], ["Cu", -9.13, 2.96, -3.62], ["Cu", -12.04, -5.99, 1.15], ["Cu", -12.04, -6.0, 3.54], ["Cu", -9.04, -3.01, -1.23], ["Cu", -9.04, -3.0, 1.16], ["Cu", -6.05, 0.01, -3.61], ["Cu", -6.04, 0.0, -1.22], ["Cu", -9.08, 9.03, -5.98], ["Cu", -9.1, 9.05, -3.59], ["Cu", -15.09, 3.04, -1.24], ["Cu", -18.11, -6.02, -10.85], ["Cu", -12.08, 6.03, -3.62], ["Cu", -12.07, 6.02, -1.22], ["Cu", -12.05, 0.01, 1.16], ["Cu", -15.08, -9.03, -8.45], ["Cu", -9.13, 2.96, -1.21], ["Cu", -12.08, -6.04, -10.83], ["Cu", -5.93, 6.04, -3.6], ["Cu", -8.95, -3.01, -13.18], ["Cu", -12.07, -12.05, -8.44], ["Cu", -12.11, -11.98, -6.06], ["Cu", -9.08, -9.06, -10.83], ["Cu", -9.03, -9.12, -8.44], ["Cu", -3.02, 3.0, -1.19], ["Cu", -6.06, -6.05, -10.8], ["Cu", -9.1, 2.98, -15.57], ["Cu", -9.1, 2.99, -13.18], ["Ag", -17.24, -2.14, -9.62], ["Ag", -9.93, -6.91, -7.25], ["Ag", -5.2, -3.89, -7.24], ["Ag", -18.98, 2.16, -4.84], ["Ag", -8.18, 6.82, -2.38], ["Ag", -6.96, 3.93, -2.4]]}, "run_times": ["relaxations with the learned potential PET-MAD, and not DFT, 4 runs (210 atoms): 24 to 43 s each on 4 vCPUs (AMD EPYC, Intel Xeon).", "PBEsol relaxation, in VASP, 4 runs (210 atoms): 405 to 2,642 s each on 32 vCPUs (AMD EPYC, Intel Xeon).", "r²SCAN single point with optical matrix elements, in VASP, 6 runs (210 atoms): 1,344 to 3,169 s each on 32 vCPUs (AMD EPYC, Intel Xeon).", "PBEsol single point with optical matrix elements, in VASP, 6 runs (210 atoms): 1,406 to 2,351 s each on 32 vCPUs (AMD EPYC, Intel Xeon).", "LDA single point with optical matrix elements, in VASP, 6 runs (210 atoms): 1,351 to 2,351 s each on 32 vCPUs (AMD EPYC)."]}